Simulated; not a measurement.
{"formula": "YbS", "space_group": "Fm-3m", "property": "band gap", "method": {"name": "HSE06, without phonons or spin–orbit coupling, but for the values that name the coupling", "program": "dft", "known_error": "In our tests on two compounds of divalent ytterbium, HSE06's gap without spin–orbit coupling was 0.3 and 0.85 eV narrower than the measured one."}, "notes": ["The change that spin–orbit coupling makes to the gap is from HSE06 made self-consistent with it.", "HSE06 puts ytterbium's filled 4f levels too high, so a gap that starts from them is too narrow, and far too narrow with the coupling.", "The remaining notes are on the crystal's structure and ground state.", "r²SCAN binds trivalent Yb too weakly, by about 0.6 eV for each Yb atom beyond its usual error, and divalent YbCl₂ by 0.4, in our tests against measurement."], "caution": "The crystal's structure or ground state is in some doubt; see the notes after the results.", "values": {"band_gap_eV": 0.63, "gap_type": "indirect", "valence_top_at": "Γ", "conduction_bottom_at": "X", "least_direct_gap_eV": 0.88, "least_direct_gap_at": "X", "band_gap_with_spin_orbit_eV": 0.09, "least_direct_gap_with_spin_orbit_eV": 0.28}, "measured": ["The measured band gap is about 1.3 eV, from the filled 4f states to the conduction band, at an unstated temperature, taken here to be of the form with space group Fm-3m (quoted by Matsunami et al., arXiv:0907.4545, 2009).", "A measured gap includes the effects of vibrations and of spin–orbit coupling, which usually narrow it, and an optical one is lower again by the exciton's binding. Where the gap is indirect, a value that isn't said to be direct or indirect may be the lowest direct gap.", "Measured: band gap 1.0 eV (approximate value).", "Measured: optical gap 0.98 eV (optical spectroscopy).", "Measured: optical gap 1.1 eV (optical absorption)."], "structure": {"cell": {"a": 5.558}, "sites": [["Yb", "4a", 0, 0, 0], ["S", "4b", 0.5, 0.5, 0.5]], "relaxed_in": "r²SCAN", "starting_structure": "a measured one from the Crystallography Open Database"}, "ground_state": {"method": "r²SCAN", "program": "dft", "energy_above_hull_meV_per_atom": 0, "band_gap_eV": 0.0, "band_gap_with_spin_orbit_eV": 0.0, "magnetic_order": "none"}, "notes_on_the_results": {"notes": ["The structure was relaxed as a metal's, since r²SCAN leaves it no gap.", "The remaining notes are on the crystal's structure and ground state.", "Its volume ends 6% smaller than in the measured structure from which it began, which is beyond the usual error.", "r²SCAN puts ytterbium's filled 4f states too high, which often closes a gap. In that functional the crystal's electrons nearly fill whole bands, so the real one may well be a semiconductor.", "Spin–orbit coupling takes the ground state's density of states at the Fermi level from 0.51 to 1.00 per eV per atom. So large a change may come from a sharp peak, and is then unreliable."]}, "run_times": {"this_property": ["HSE06 single point with band energies, 2 runs (2 atoms, 7×7×7 k-mesh): 14 s (bands at 3 k-points) and 18 s (bands at 4 k-points) on 16 vCPUs (AMD EPYC).", "r²SCAN+SOC single point with band energies (2 atoms, 9×9×9 k-mesh, with a search for the band edges over many further k-points): 12 s on 4 vCPUs (AMD EPYC).", "HSE06+SOC single point with band energies, 3 runs (2 atoms, 7×7×7 k-mesh): from 50 s (bands at 2 k-points) to 66 s (bands at 3 k-points) on 16 vCPUs (AMD EPYC), summing to 2.8 min.", "Together these used 55 vCPU-minutes."]}}